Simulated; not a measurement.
{"formula": "Zr2Co2In", "space_group": "P4/mbm", "property": "plasma frequency and Fermi velocity", "method": {"name": "r²SCAN", "program": "The DFT code and BoltzTraP2 26.3.1", "known_error": "In our tests on 28 metals, its plasma frequencies missed the measured ones by 13% in the median and were mostly too high, most of all in the magnets Fe and FeSn, at 1.7 and 2.6 times the measured."}, "notes": ["BoltzTraP2 interpolated the bands from 1274 irreducible k-points. The sums over the Fermi surface are at 300 K, without spin–orbit coupling. The plasma frequency is Drude's, unscreened. All electrons are taken to have one mean free path λ, which isn't calculated. Correlations that make electrons heavier are left out.", "These are the figures of the magnetic order that is given, and can change much with that order.", "The remaining notes are on the crystal's structure and ground state.", "r²SCAN puts the magnetic metals Cr, Fe and Co too low in energy beside many of their compounds, so one that has been made can seem unstable, most of all where that element is among its competing phases.", "r²SCAN can give a metal moments that are too large, or that the real one lacks, and can choose the wrong order."], "structure": {"cell": {"a": 7.229, "c": 3.337}, "sites": [["Zr", "4g", 0.1738, 0.6738, 0], ["Co", "4h", 0.3827, 0.8827, 0.5], ["In", "2b", 0, 0, 0.5]], "relaxed_in": "r²SCAN", "starting_structure": "a calculated one from the Materials Project"}, "values": {"plasma_frequency_eV": 2.62, "rms_fermi_velocity_1e5_m_per_s": 2.39, "resistivity_times_mean_free_path_1e-16_ohm_m2": 20.5, "lowest_plasma_frequency_eV": 2.15, "highest_plasma_frequency_eV": 3.37, "resistivity_times_mean_free_path_along_best_axis_1e-16_ohm_m2": 14.4, "resistivity_times_mean_free_path_along_worst_axis_1e-16_ohm_m2": 25.9}, "ground_state": {"method": "r²SCAN", "program": "dft", "energy_above_hull_meV_per_atom": 1, "magnetic_order": "antiferromagnetic"}, "notes_on_the_results": {"notes": ["The plasma frequency is 2.15 eV in the ab plane and 3.37 along c, with a root mean square of 2.62.", "The resistivity times λ is 25.9 × 10⁻¹⁶ Ω m² in the ab plane and 14.4 along c, with a harmonic mean of 20.5."]}, "run_times": {"this_property": ["r²SCAN single point with band energies, 8 runs (10 atoms, 500 k-points, spin-polarised): from 29 s (bands at 84 k-points) to 60 s (bands at 637 k-points) on 16 vCPUs (AMD EPYC), summing to 5.9 min.", "BoltzTraP2, band interpolation and Boltzmann transport, 4 runs (10 atoms, 12 bands): from 4 s (84 irreducible k-points) to 9 s (1,274 irreducible k-points) on 4 vCPUs (Intel Xeon), summing to 22 s.", "Together these used 96 vCPU-minutes."]}}